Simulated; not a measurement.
{"formula": "In2CrCl4", "space_group": "I4/mmm", "property": "plasma frequency and Fermi velocity", "method": {"name": "r²SCAN+U+rVV10 (U = 1 eV on Cr)", "program": "The DFT code and BoltzTraP2 26.3.1", "known_error": "In our tests on 28 metals, its plasma frequencies missed the measured ones by 13% in the median and were mostly too high, most of all in the magnets Fe and FeSn, at 1.7 and 2.6 times the measured."}, "notes": ["BoltzTraP2 interpolated the bands from 264 irreducible k-points. The sums over the Fermi surface are at 300 K, without spin–orbit coupling. The plasma frequency is Drude's, unscreened. All electrons are taken to have one mean free path λ, which isn't calculated. Correlations that make electrons heavier are left out.", "These figures depend on the U, and this method can leave a real Mott insulator metallic.", "These are the figures of the magnetic order that is given, and can change much with that order.", "The remaining notes are on the crystal's structure and ground state.", "r²SCAN+U+rVV10 can choose the wrong magnetic order, or give one to a crystal that really has none."], "caution": "Some of these results are doubtful; see the notes after them.", "structure": {"cell": {"a": 4.963, "c": 15.374}, "sites": [["In", "4e", 0, 0, 0.3599], ["Cr", "2a", 0, 0, 0], ["Cl", "4c", 0, 0.5, 0], ["Cl", "4e", 0, 0, 0.1574]], "relaxed_in": "r²SCAN+U+rVV10 (U = 1 eV on Cr)", "starting_structure": "a calculated one from the Alexandria database"}, "values": {"plasma_frequency_eV": 1.62, "rms_fermi_velocity_1e5_m_per_s": 5.16, "resistivity_times_mean_free_path_1e-16_ohm_m2": 101, "lowest_plasma_frequency_eV": 0.2, "highest_plasma_frequency_eV": 1.98, "resistivity_times_mean_free_path_along_best_axis_1e-16_ohm_m2": 67.8, "resistivity_times_mean_free_path_along_worst_axis_1e-16_ohm_m2": null, "spin_polarisation_of_current_percent": 100}, "ground_state": {"method": "r²SCAN+U+rVV10", "program": "dft", "energy_above_hull_meV_per_atom": 42, "magnetic_order": "ferromagnetic", "kind_of_order_is_decided_in_this_method": false}, "notes_on_the_results": {"notes": ["The plasma frequency is 1.98 eV in the ab plane and 0.20 along c, with a root mean square of 1.62.", "The resistivity times λ is 67.8 × 10⁻¹⁶ Ω m² in the ab plane and 4900 along c, with a harmonic mean of 101. A product of over 999 isn't given as a value, since it is only rough, and the k-mesh's noise can make it far too low.", "The mean plasma frequency is 1.62 eV for the majority spin and 0.00 eV for the minority spin, which add in squares. In these sums the two spins have 0.10 and 0.00 states per eV and atom. With one relaxation time, the current's spin polarisation is 100%, in favour of the majority spin.", "A plasma frequency under 0.2 eV may be mostly the k-mesh's noise.", "The remaining notes are on the crystal's structure and ground state.", "The magnetic order is undecided, since the lowest states are too close to rank with confidence.", "The Cr ions lie on a symmetry axis and, by a rough count from the net moment, may have their d level partly filled, and no run started from a Jahn–Teller distortion that alternates from ion to ion. So r²SCAN+U+rVV10 could have missed a gap that needs such a distortion, or an order of the orbitals or charges.", "The crystal comes out as a metal with its U, which suits insulators: a U favours moments, and an order of charges or orbitals that would open a gap can be missed."]}, "run_times": {"this_property": ["r²SCAN+U+rVV10 single point with band energies, 5 runs (7 atoms, 512 k-points, spin-polarised): from 15 s (bands at 46 k-points) to 36 s (bands at 264 k-points) on 16 vCPUs (Intel Xeon), summing to 2.1 min.", "BoltzTraP2, band interpolation and Boltzmann transport, 3 runs (7 atoms, 2 bands): from 3 s (264 irreducible k-points) to 4 s (108 irreducible k-points) on 4 vCPUs (Intel Xeon), summing to 11 s.", "Together these used 34 vCPU-minutes."]}}